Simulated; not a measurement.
{"formula": "LuNi4B", "space_group": "P6/mmm", "property": "orbital make-up of the electronic states", "method": {"name": "r²SCAN, with Löwdin's projections of the states", "program": "our DFT code", "known_error": "In our tests on 61 crystals, our DFT code and VASP agreed within 0.05 eV on a centre and 1 point on a share nine times in ten, but another choice of orbitals often changes a share by 10 to 60% of itself, and typically moves a centre by 0.1 eV, or by 0.3 for an early metal's d and 0.7 for a metal's p."}, "notes": ["Our DFT code projects the states on free atoms' orbitals, made orthogonal by Löwdin's method, and our own script averages over energy, so counts and shares are approximate.", "A shell's centre is the mean energy of the middle 80% of its filled states, over all its element's atoms, and its marks are the means around their 10% and 90% points. Its count includes its share of the bonds, so a formally empty shell has one too.", "Energies are from the Fermi level, and states are counted down to −12 eV, or −17 for Lu 5d and B 2p. A shell may have gaps between its marks, so its centre is a mean and needn't be a level. Weight in a distant band can pull a mark far out, and the centre too.", "Densities of states are of both spins, and are converged to about 5%, except beside narrow peaks and in dips. Those at the Fermi level are averaged over about 0.1 eV, so beside a steep edge they take in its tail.", "The rest of the states lies in shells that aren't named, such as most elements' outer s, or in no orbital, as between the atoms. Most metals' empty p shells aren't projected on, so their neighbours' counts and shares take in part of that weight.", "The d shell of Lu is wide enough to take in part of the neighbours' states, so its weight in the filled states and at the Fermi level can be too high.", "r²SCAN puts Lu's filled 4f levels too high, so their centre is too shallow.", "These states are calculated without spin–orbit coupling, which would split Lu 4f."], "structure": {"cell": {"a": 4.883, "c": 6.868}, "sites": [["Lu", "1a", 0, 0, 0], ["Lu", "1b", 0, 0, 0.5], ["Ni", "2c", "1/3", "2/3", 0], ["Ni", "6i", 0.5, 0, 0.2906], ["B", "2d", "1/3", "2/3", 0.5]], "relaxed_in": "r²SCAN", "starting_structure": "a calculated one from the Materials Project"}, "values": {"filled_shells": {"Lu 5d": {"electrons_per_atom": 2.3, "centre_eV": -3.16, "lower_mark_eV": -7.0, "upper_mark_eV": -0.9}, "Lu 4f": {"electrons_per_atom": 14.0, "centre_eV": -4.6, "lower_mark_eV": -4.7, "upper_mark_eV": -4.5}, "Ni 3d": {"electrons_per_atom": 8.8, "centre_eV": -2.2, "lower_mark_eV": -4.1, "upper_mark_eV": -0.7}, "B 2p": {"electrons_per_atom": 2.7, "centre_eV": -4.67, "lower_mark_eV": -7.0, "upper_mark_eV": -1.5}}, "states_at_the_fermi_level_per_eV_per_atom": 0.39, "mean_states_per_eV_per_atom_in_ranges_from_the_fermi_level": {"−1.5 to 0 eV": 1.33, "−0.3 to 0 eV": 0.39, "0 to 0.3 eV": 0.44, "0 to 1.5 eV": 0.49}, "shares_at_the_fermi_level_percent": {"Ni 3d": 63, "Lu 5d": 11, "B 2p": 10, "the rest": 15}, "states_at_the_fermi_level_per_eV_per_atom_of_its_element": {"Lu 5d": 0.26, "Lu 4f": 0.003, "Ni 3d": 0.36, "B 2p": 0.24}}, "ground_state": {"method": "r²SCAN", "program": "our DFT code", "energy_above_hull_meV_per_atom": 0, "magnetic_order": "none"}, "notes_on_the_results": {"notes": ["Within 1.5 eV of the Fermi level the density of states, per eV and atom and averaged over about 0.1 eV, is highest (2.07) at the lower end of that range. Within 1.5 eV of the Fermi level it is lowest (0.37) at −0.10 eV."]}, "run_times": {"this_property": ["Our DFT code, r²SCAN single point with density of states (12 atoms, 405 k-points, 2,560-point k-mesh for the density of states): 26 s on 16 vCPUs (AMD EPYC)."]}}